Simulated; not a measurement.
{"formula": "La2Mg4CoPd", "space_group": "Amm2", "property": "magnetic moments under pressure", "method": {"name": "r²SCAN, from cells of slightly less and more volume with the shape and atoms relaxed, at 0 K", "program": "dft", "known_error": "In our tests of r²SCAN on three strongly magnetic metals, the net moment's fall with pressure was within 12% of the measured one in two of them, but three times too small in YFe₂, and in 29 crystals whose d ln m/d ln V was 1 or more, another meta-GGA found no magnetic order in half, and typically differed by a factor of two in the rest."}, "notes": ["The remaining notes are on the crystal's structure and ground state.", "r²SCAN puts the magnetic metals Cr, Fe and Co too low in energy beside many of their compounds, so one that has been made can seem unstable, most of all where that element is among its competing phases.", "r²SCAN can give a metal moments that are too large, or that the real one lacks, and can choose the wrong order."], "values": {"log_moment_slope_with_log_volume": 1.05, "hydrostatic_bulk_modulus_GPa": 49.9}, "structure": {"cell": {"a": 8.497, "b": 4.268, "c": 10.397}, "sites": [["La", "2a", 0, 0, 0], ["La", "2b", 0.5, 0, 0.1159], ["Mg", "4c", 0.1945, 0, 0.7135], ["Mg", "4c", 0.3041, 0, 0.4025], ["Co", "2a", 0, 0, 0.2841], ["Pd", "2b", 0.5, 0, 0.832]], "relaxed_in": "r²SCAN", "starting_structure": "a calculated one from the Open Quantum Materials Database"}, "ground_state": {"method": "r²SCAN", "program": "dft", "energy_above_hull_meV_per_atom": 58, "magnetic_order": "ferromagnetic"}, "notes_on_the_results": {"notes": ["With 2% less and more volume (steps of 0.02 in ln V), and the shape and atoms relaxed, in the same magnetic order, the pressure changes by +1.03 and −0.96 GPa, which is a bulk modulus of 49.9 GPa. Each 1% of volume changes a by 0.36%, b by 0.32% and c by 0.32%.", "The integral of the spin density's size, which is 0.31 μB per atom, changes by −2.17% when squeezed and by +2.02% when stretched, so d ln m/d ln V is 1.05. The net moment changes by −0.023 and +0.015 μB per formula unit."]}, "run_times": {"this_property": ["r²SCAN relaxation in a fixed cell, 8 runs (8 atoms, 480 k-points, spin-polarised): from 33 s (1 step) to 64 s (4 steps) on 16 vCPUs (AMD EPYC), summing to 6.3 min."]}}